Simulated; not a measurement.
{"formula": "C11H16N2O2S", "space_group": "P-1", "property": "orbital make-up of the electronic states", "method": {"name": "r²SCAN+rVV10, with Löwdin's projections of the states", "program": "our DFT code", "known_error": "In our tests on 61 crystals, our DFT code and VASP agreed within 0.05 eV on a centre and 1 point on a share nine times in ten, but another choice of orbitals often changes a share by 10 to 60% of itself, and typically moves a centre by 0.1 eV, or by 0.3 for an early metal's d and 0.7 for a metal's p."}, "notes": ["Our DFT code projects the states on free atoms' orbitals, made orthogonal by Löwdin's method, and our own script averages over energy, so counts and shares are approximate.", "A shell's centre is the mean energy of the middle 80% of its filled states, over all its element's atoms, and its marks are the means around their 10% and 90% points. Its count includes its share of the bonds, so a formally empty shell has one too.", "Energies are from the valence-band top, and states are counted down to −12 eV. A shell may have gaps between its marks, so its centre is a mean and needn't be a level. Weight in a distant band can pull a mark far out, and the centre too.", "The shares of the highest filled and the lowest empty state are means over any states that are degenerate with them. Those within 0.3 eV can differ, since a flatter band nearby can outweigh that state.", "The rest of the states lies in shells that aren't named, such as most elements' outer s, or in no orbital, as between the atoms.", "The remaining notes are on the crystal's structure and ground state.", "In a crystal of molecules, the gap in r²SCAN+rVV10 was typically 35 to 45% narrower than by G₀W₀ in our tests."], "caution": "Some of these results are doubtful; see the notes after them.", "structure": {"cell": {"a": 7.747, "b": 8.722, "c": 9.046, "alpha": 104.7, "beta": 95.45, "gamma": 111.09}, "sites": [["C", "2i", 0.0069, 0.2134, 0.1437], ["C", "2i", 0.0365, 0.9519, 0.6787], ["C", "2i", 0.0536, 0.1003, 0.2062], ["C", "2i", 0.1263, 0.7251, 0.8052], ["C", "2i", 0.1274, 0.4344, 0.7832], ["C", "2i", 0.1686, 0.8902, 0.6248], ["C", "2i", 0.2152, 0.7735, 0.6851], ["C", "2i", 0.2627, 0.4179, 0.6754], ["C", "2i", 0.2702, 0.5184, 0.5598], ["C", "2i", 0.4458, 0.2093, 1.0018], ["C", "2i", 0.4695, 0.8004, 0.5439], ["H", "2i", -0.0172, 0.386, 0.7165], ["H", "2i", 0.0025, 0.0415, 0.63], ["H", "2i", 0.0723, 0.256, 0.0529], ["H", "2i", 0.1245, 0.3588, 0.8627], ["H", "2i", 0.1558, 0.051, 0.1649], ["H", "2i", 0.129, 0.4713, 0.4864], ["H", "2i", 0.2352, 0.9311, 0.5335], ["H", "2i", 0.2136, 0.2812, 0.6084], ["H", "2i", 0.3609, 0.4926, 0.4803], ["H", "2i", 0.3454, 0.1386, 0.8905], ["H", "2i", 0.4043, 0.4556, 0.7429], ["H", "2i", 0.3995, 0.7772, 0.4238], ["H", "2i", 0.4121, 0.3139, 0.0683], ["H", "2i", 0.4139, 0.2413, 0.4624], ["H", "2i", 0.4487, 0.1218, 0.0684], ["H", "2i", 0.4714, 0.0618, 0.3929], ["O", "2i", 0.2938, 0.8428, 0.1366], ["O", "2i", 0.3239, 0.5625, 0.1043], ["N", "2i", 0.1707, 0.6127, 0.8784], ["N", "2i", 0.3455, 0.7074, 0.6312], ["S", "2i", 0.3292, 0.7009, 0.0427]], "relaxed_in": "r²SCAN+rVV10", "starting_structure": "a measured one from the Crystallography Open Database"}, "values": {"filled_shells": {"C 2p": {"electrons_per_atom": 2.9, "centre_eV": -5.41, "lower_mark_eV": -9.2, "upper_mark_eV": -2.0}, "H 1s": {"electrons_per_atom": 0.7, "centre_eV": -5.76, "lower_mark_eV": -9.5, "upper_mark_eV": -3.2}, "O 2p": {"electrons_per_atom": 4.8, "centre_eV": -4.07, "lower_mark_eV": -7.7, "upper_mark_eV": -2.6}, "N 2p": {"electrons_per_atom": 3.4, "centre_eV": -4.66, "lower_mark_eV": -10.0, "upper_mark_eV": -0.4}, "S 3p": {"electrons_per_atom": 1.4, "centre_eV": -7.51, "lower_mark_eV": -10.1, "upper_mark_eV": -4.8}}, "shares_within_0.3_eV_of_the_valence_band_top_percent": {"N 2p": 47, "C 2p": 38, "H 1s": 10, "the rest": 5}, "shares_within_0.3_eV_of_the_conduction_band_bottom_percent": {"C 2p": 86, "H 1s": 2, "S 3p": 1, "O 2p": 1, "N 2p": 1, "the rest": 9}, "shares_of_the_highest_filled_state_percent": {"N 2p": 47, "C 2p": 39, "H 1s": 9, "the rest": 5}, "shares_of_the_lowest_empty_state_percent": {"C 2p": 84, "H 1s": 2, "O 2p": 1, "S 3p": 1, "N 2p": 1, "the rest": 10}}, "ground_state": {"method": "r²SCAN+rVV10", "program": "our DFT code", "energy_above_hull_meV_per_atom": 195, "magnetic_order": "none"}, "notes_on_the_results": {"notes": ["What a shell has below the lowest energy that is counted, as in the 2s bands of N, O and F, is left out, so its count can be short. That limit may run through a band here, so the marks and centres of N 2p and S 3p may depend on it.", "The remaining notes are on the crystal's structure and ground state.", "Its volume ends 5% smaller than in the measured structure from which it began. The calculation leaves out thermal and zero-point expansion."]}, "run_times": {"this_property": ["Our DFT code, r²SCAN+rVV10 single point with density of states (64 atoms, 48 k-points, 392-point k-mesh for the density of states): 2.3 min on 16 vCPUs (AMD EPYC)."]}}